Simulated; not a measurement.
{"formula": "CuTi6N4", "space_group": "Cmcm", "property": "Bader charges", "method": {"name": "r²SCAN, with Bader's analysis of the density", "program": "our DFT code", "known_error": "In our tests on over 100 crystals, our DFT code's and VASP's mean charges of an element differed by 0.01 e in the median, and by about 0.3 e at most, in perchlorates, where our DFT code's match a calculation with all the electrons."}, "notes": ["Sites are numbered by element in the order of the structure's list, and are given only where an element's atoms differ by 0.05 e or more.", "A Bader charge is not an oxidation state: in a salt it's usually smaller, and in an alloy it also counts how the atoms share the space.", "Our own script averages the atoms' charges, and gives any maximum of the density on a bond between two like atoms of a non-metal or metalloid to those atoms.", "Electrons between the atoms, as in an electride, count as an atom's unless the density has a maximum there."], "structure": {"cell": {"a": 3.043, "b": 10.146, "c": 15.778}, "sites": [["Cu", "4c", 0, 0.1592, 0.25], ["Ti", "4a", 0, 0, 0], ["Ti", "4c", 0, 0.8527, 0.25], ["Ti", "8f", 0, 0.2774, 0.0792], ["Ti", "8f", 0, 0.4636, 0.6499], ["N", "8f", 0, 0.0924, 0.6216], ["N", "8f", 0, 0.3624, 0.5398]], "relaxed_in": "r²SCAN", "starting_structure": "a calculated one from the Alexandria database"}, "values": {"mean_charges_e": {"Cu": -1.76, "Ti": 1.54, "N": -1.87}, "charges_of_unlike_sites_e": {"Ti1": 1.75, "Ti2": 1.11, "Ti3": 1.7, "Ti4": 1.48}, "mean_basin_volumes_Å3": {"Cu": 20.0, "Ti": 9.3, "N": 11.5}}, "ground_state": {"method": "r²SCAN", "program": "our DFT code", "energy_above_hull_meV_per_atom": 7, "magnetic_order": "none"}, "run_times": {"this_property": ["Our DFT code, r²SCAN single point with Bader charges (22 atoms, 384 k-points): 35 s on 16 vCPUs (AMD EPYC)."]}}